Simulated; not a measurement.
{"formula": "NbV3O10", "space_group": "P-4m2", "property": "surface energy and band edges", "of": {"face": "(1 0 2)", "terminations": ["O, with O (out of VO3) at 0.54 Å, half a plane of O at 0.89 Å, NbO2 (out of NbO3) at 1.51 Å, V (out of VO) at 1.84 Å and O at 1.96 Å beneath it as cut", "O (out of VO), with O (out of NbO3) at 0.41 Å, half a plane of O at 0.85 Å, VO2 (out of VO3) at 1.30 Å, V at 1.71 Å and VO at 1.94 Å beneath it as cut"]}, "method": {"name": "r²SCAN+rVV10 on a slab, with HSE06 for the band edges that are marked so", "program": "dft", "known_error": "In our tests on ten faces, ionisation energies were on average 0.4 eV off in HSE06 and 0.8 in r²SCAN, and up to 1.1 and 1.7 too low (MgO), and seven faces' affinities 0.3 and 0.4 eV off on average, and up to 0.9 and 1.2; the surface energy is untested."}, "notes": ["Layers, chains or molecules can stay where the learned potential left them, with forces under the limit, so the outer atoms' moves are unsure.", "The cut isn't flat, but goes round some atoms.", "The cut breaks 2.2 V–O (1.85 to 1.90 Å) bonds per nm², for the two new faces together.", "The slab's two sides differ, so its energy and stress are their means, and any pair of numbers is in the order of the terminations.", "The slab is bare and stoichiometric. A learned potential (PET-OMat) chose its cut and starting positions, from which r²SCAN+rVV10 relaxed it, with its middle held. A reconstruction may have been missed.", "The remaining notes are on the crystal's structure and ground state.", "The gap in r²SCAN+rVV10 is typically 20 to 30% too narrow, by our tests."], "caution": "Some of these results are doubtful; see the notes after them.", "values": {"mean_surface_energy_J_per_m2": 0.33, "ionisation_energy_eV": [8.45, 8.0], "electron_affinity_eV": [6.93, 6.49], "ionisation_energy_hse06_eV": [9.17, 8.7], "electron_affinity_hse06_eV": [6.56, 6.09], "mean_tensile_surface_stress_averaged_over_directions_N_per_m": 0.8, "outer_atoms_move_out_from_slab_middle_A": [{"O": 0.12}, {"O": 0.08}]}, "structure": {"cell": {"a": 6.606, "c": 4.111}, "sites": [["Nb", "1a", 0, 0, 0], ["V", "1b", 0.5, 0.5, 0], ["V", "2g", 0, 0.5, 0.1527], ["O", "2g", 0, 0.5, 0.7663], ["O", "4j", 0.2278, 0, 0.7417], ["O", "4k", 0.2836, 0.5, 0.2299]], "relaxed_in": "r²SCAN+rVV10", "starting_structure": "a calculated one from the Materials Project", "slab": {"atoms": 126, "thickness_A": 17.7, "surface_cell": {"a": 6.61, "b": 13.84, "gamma": 90.0}}}, "ground_state": {"method": "r²SCAN+rVV10", "program": "dft", "energy_above_hull_meV_per_atom": 98, "magnetic_order": "none"}, "notes_on_the_results": {"notes": ["Relaxing moves O atoms by up to 1.0 Å, so the values are of a face that has rearranged, and may no longer end as it was cut.", "Another cut of this face gives 0.34 J/m², as the mean of its two sides."]}, "run_times": {"this_property": ["The learned potential PET-OMat, first guess at the structure, which DFT may not use (14 atoms): 13 s on 4 vCPUs (Intel Xeon).", "The learned potential PET-OMat, screening and relaxations of candidate slabs, 2 runs (at most 128 atoms): 2.6 min (1 face) and 12 min (13 faces) on 16 vCPUs (AMD EPYC).", "r²SCAN+rVV10 relaxation in a fixed cell, 6 runs (cell with vacuum): from 19 s (42 atoms, 9 k-points, 7 steps) to 3.2 min (126 atoms, 6 k-points, 11 steps) on 16 vCPUs (AMD EPYC), summing to 9.5 min.", "r²SCAN+rVV10 single point, 3 runs: from 11 s (14 atoms, 96 k-points) to 44 s (42 atoms, 16 k-points, cell with vacuum) on 4 vCPUs, summing to 77 s.", "r²SCAN+rVV10 single point, 10 runs: from 9 s (14 atoms, 104 k-points) to 99 s (126 atoms, 8 k-points, cell with vacuum) on 16 vCPUs (AMD EPYC), summing to 8.6 min.", "r²SCAN+rVV10 single point with band energies, 3 runs (cell with vacuum): from 33 s (70 atoms, 16 k-points, bands at 10 k-points) to 3.6 min (126 atoms, 8 k-points, bands at 14 k-points) on 16 vCPUs (AMD EPYC), summing to 6.7 min.", "r²SCAN+rVV10 single point with band energies (14 atoms, 54 k-points, bands at 1 k-point): 8 s on 4 vCPUs (AMD EPYC).", "HSE06 single point (14 atoms, 54 k-points): 10 s on 16 vCPUs (AMD EPYC).", "HSE06 single point, 3 runs (cell with vacuum): from 21 s (42 atoms, 4 k-points) to 86 s (84 atoms, 2 k-points) on 16 vCPUs (AMD EPYC), summing to 2.8 min.", "Together these used 11 vCPU-hours.", "These runs were for 3 cuts of its faces together."]}}